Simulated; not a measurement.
{"formula": "Y2RuSnSi", "space_group": "C2/m", "property": "Mössbauer parameters", "of": {"nucleus": "119Sn"}, "method": {"name": "r²SCAN", "program": "dft", "known_error": "In our tests its isomer shifts missed 27 measured ones by 0.12 mm/s on average, and its splittings were typically a quarter off, and too large for tin(II)."}, "notes": ["The parameters are for atoms at rest. Velocities are for the γ ray of 23.87 keV. The splitting has the sign of eQVzz, for the excited level's tabulated quadrupole moment Q of −132 mb (Stone, IAEA, INDC(NDS)-0833, 2021).", "The isomer shift is against CaSnO₃ or SnO₂, from the density at the nucleus by a straight line that is fitted to the measured shifts of 27 sites. How well it ranks similar crystals hasn't been tested.", "Spin–orbit coupling is left out, which can move the gradients at and beside Sn. In our tests it moved some heavy elements' by next to nothing, and Bi's in Bi₂Se₃ by over half."], "values": {"sites": {"Sn": {"isomer_shift_mm_per_s": 1.79, "quadrupole_splitting_mm_per_s": -1.22, "Vzz_1e21_V_per_m2": 14.7, "asymmetry": 0.15, "Vzz_axis": "along c (towards a neighbouring Sn)"}}}, "structure": {"cell": {"a": 10.949, "b": 4.286, "c": 10.606, "beta": 118.43}, "sites": [["Y", "4i", 0.0011, 0, 0.1579], ["Y", "4i", 0.1889, 0, 0.6252], ["Ru", "4i", 0.2642, 0, 0.1156], ["Sn", "4i", 0.4799, 0, 0.6284], ["Si", "4i", 0.346, 0, 0.9375]], "relaxed_in": "r²SCAN", "starting_structure": "a calculated one from the Open Quantum Materials Database"}, "ground_state": {"method": "r²SCAN", "program": "dft", "energy_above_hull_meV_per_atom": 54, "magnetic_order": "none"}, "notes_on_the_results": {"notes": ["By Löwdin's projections, Sn's valence shell holds 1.32 s and 3.18 p electrons, of which the p orbital along the axis of Vzz holds 0.91 electrons, and the two across it 1.14 each on average. These counts move charge from anions to cations, so they compare only between sites with like neighbours, and to about 0.03 electron. In our tests such counts followed large changes of a gradient, but not always those of about 10%. In a few test crystals an s electron was worth about +3.6 mm/s of shift, and a p electron −0.4."]}, "run_times": {"this_property": ["r²SCAN single point with electric field gradients, 2 runs (10 atoms): 25 s (960 k-points) and 37 s (2,304 k-points) on 16 vCPUs (AMD EPYC).", "r²SCAN single point (10 atoms, 480 k-points): 16 s on 16 vCPUs (AMD EPYC).", "Together these used 21 vCPU-minutes."]}}